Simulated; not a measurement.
{"formula": "La2Au2Ga3", "space_group": "C2/m", "property": "electric field gradients and quadrupole couplings", "method": {"name": "r²SCAN", "program": "dft", "known_error": "These runs use's own PAW data, which differ from the ground state's."}, "notes": ["The gradients are for atoms at rest. Vzz is the tensor's principal value of largest size. A coupling is the size of eQVzz/h, for the isotope's tabulated quadrupole moment Q (Stone, IAEA, INDC(NDS)-0833, 2021). A site's number counts its element's sites in the structure's order.", "Spin–orbit coupling is left out, which can move the gradients at and beside Au. In our tests it moved some heavy elements' by next to nothing, and Bi's in Bi₂Se₃ by over half."], "caution": "Some of these results are doubtful; see the notes after them.", "values": {"sites": {"La": {"Vzz_1e21_V_per_m2": 4.66, "asymmetry": 0.45, "isotope": "139La", "quadrupole_coupling_size_MHz": 23.2, "highest_NQR_line_MHz": 4.87}, "Au": {"Vzz_1e21_V_per_m2": 9.93, "asymmetry": 0.6, "Vzz_axis": "at 83° to its shortest bond (to Ga)", "isotope": "197Au", "quadrupole_coupling_size_MHz": 131, "highest_NQR_line_MHz": 69.5}, "Ga1": {"Vzz_1e21_V_per_m2": -7.47, "asymmetry": 0.66, "isotope": "69Ga", "quadrupole_coupling_size_MHz": 30.9, "highest_NQR_line_MHz": 16.5}, "Ga2": {"Vzz_1e21_V_per_m2": -3.68, "asymmetry": 0.6, "isotope": "69Ga", "quadrupole_coupling_size_MHz": 15.2, "highest_NQR_line_MHz": 8.06}}}, "structure": {"cell": {"a": 10.737, "b": 4.602, "c": 6.69, "beta": 110.16}, "sites": [["La", "4i", 0.3478, 0, 0.2238], ["Au", "4i", 0.3456, 0, 0.7355], ["Ga", "2a", 0, 0, 0], ["Ga", "4i", 0.0917, 0, 0.4166]], "relaxed_in": "r²SCAN", "starting_structure": "a calculated one from the Alexandria database"}, "ground_state": {"method": "r²SCAN", "program": "dft", "energy_above_hull_meV_per_atom": 116, "magnetic_order": "none"}, "notes_on_the_results": {"notes": ["By Löwdin's projections in the DFT code, Au's d orbitals hold 9.55 electrons, and dxy + dx²−y² − (dxz + dyz)/2 − dz² is −0.03, with z along the axis of Vzz. These counts move charge from anions to cations, so they compare only between sites with like neighbours, and to about 0.03 electron. A positive imbalance makes Vzz more positive, but uneven p orbitals, which aren't counted, often outweigh it.", "The gradient at Au is less sure than the known error says. Those of linear gold(I) were 11 to 38% too small, and those of square-planar gold(III) up to 1.9 mm/s off, most of all where the measured one is near zero.", "At La, Ga1 and Ga2, a coarser mesh of k-points may change the gradient by up to a quarter, or by 0.04 × 10²¹ V/m² where it is small."]}, "run_times": {"this_property": ["r²SCAN single point with electric field gradients (7 atoms, 2,800 k-points): 39 s on 16 vCPUs (Intel Xeon).", "r²SCAN single point with electric field gradients on a coarser k-mesh as a check (7 atoms, 1,200 k-points): 94 s on 4 vCPUs (Intel Xeon).", "r²SCAN single point (7 atoms, 576 k-points): 18 s on 16 vCPUs (Intel Xeon).", "Together these used 21 vCPU-minutes."]}}